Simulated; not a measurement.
{"formula": "Ca3Mn(SO4)2(OH)6·3H2O", "space_group": "P6_3/mmc", "property": "infrared spectrum", "method": {"name": "r²SCAN+U (U = 1.7 eV on Mn), from the harmonic vibrations at Γ and the Born charges, with those charges from Berry phases, and with the electronic permittivity in HSE06", "program": "dft", "known_error": "In our tests of r²SCAN on 200 measured infrared and Raman lines of 41 crystals, half of the frequencies were within 1.6% and nine in ten within 7%, soft ones worst, but no intensity was compared with a measurement; none of those tests was on a magnet."}, "notes": ["In our tests HSE06's electronic permittivity was 5% below the measured one in MnO, and 7 to 25% below PBEsol+U's in four oxides.", "By symmetry, the optical modes are 12A1g + 16E1g + 18E2g, seen in Raman spectra alone; 12A2u + 18E1u, seen in infrared spectra alone; and 4A1u + 6A2g + 12B1g + 6B1u + 4B2g + 13B2u + 17E2u, seen in neither.", "Only a few kinds of bond are examined in naming a mode's motion, so it may also stretch others.", "The lines are at their harmonic, transverse frequencies. Stability away from Γ wasn't calculated. Intensities are areas, averaged over directions and for a mole of the formula as it's written. A relative one has the largest as 100, and is null where symmetry forbids the line. Brackets give the direction of the field that is absorbed. Only the main shares of the kinetic energy are given.", "Harmonic stretches of bonds to H lie several per cent above the real ones.", "The remaining notes are on the crystal's structure and ground state.", "The crystal's relaxation began in space group P-62c with 70 atoms in the primitive cell, and ended within 0.03 Å of the higher symmetry of space group P6_3/mmc.", "In our tests on oxides, the gap in r²SCAN with a U missed measured ones by 0.5 eV on average, and was about as often too wide as too narrow.", "r²SCAN+U can choose the wrong magnetic order, or give one to a crystal that really has none."], "caution": "The crystal's structure or ground state is in some doubt; see the notes after the results.", "values": {"infrared_active_lines": 30, "strongest_line_cm-1": 3513, "its_intensity_km_per_mol": 5390, "total_intensity_km_per_mol": 27748, "highest_polar_longitudinal_frequency_cm-1": 3610, "lines": [{"frequency_cm-1": 62, "symmetry": "A2g", "relative_intensity": null, "raman_active": false, "kinetic_energy": "O 80%, Ca 18%", "motion": "turns SO₄ groups"}, {"frequency_cm-1": 87, "symmetry": "B2g", "relative_intensity": null, "raman_active": false, "kinetic_energy": "O 99%", "motion": "turns SO₄ groups"}, {"frequency_cm-1": 89, "symmetry": "B1u", "relative_intensity": null, "raman_active": false, "kinetic_energy": "O 92%", "motion": "turns SO₄ groups"}, {"frequency_cm-1": 91, "symmetry": "E2u", "relative_intensity": null, "raman_active": false, "kinetic_energy": "O 67%, S 16%"}, {"frequency_cm-1": 92, "symmetry": "E1g", "relative_intensity": null, "raman_active": true, "kinetic_energy": "O 64%, S 25%", "motion": "shifts SO₄ groups"}, {"frequency_cm-1": 101, "symmetry": "A1u", "relative_intensity": null, "raman_active": false, "kinetic_energy": "O 99%", "motion": "turns SO₄ groups"}, {"frequency_cm-1": 111, "symmetry": "E2g", "relative_intensity": null, "raman_active": true, "kinetic_energy": "O 58%, S 22%, Ca 20%", "motion": "shifts SO₄ groups"}, {"frequency_cm-1": 120, "symmetry": "E2u", "relative_intensity": null, "raman_active": false, "kinetic_energy": "O 57%, Ca 24%"}, {"frequency_cm-1": 124, "symmetry": "E1u (⊥ c)", "relative_intensity": 1, "raman_active": false, "kinetic_energy": "O 91%"}, {"frequency_cm-1": 126, "symmetry": "E2g", "relative_intensity": null, "raman_active": true, "kinetic_energy": "Ca 55%, O 37%"}, {"frequency_cm-1": 129, "symmetry": "B1u", "relative_intensity": null, "raman_active": false, "kinetic_energy": "Ca 81%, O 17%"}, {"frequency_cm-1": 129, "symmetry": "E1g", "relative_intensity": null, "raman_active": true, "kinetic_energy": "O 85%", "motion": "turns SO₄ groups"}, {"frequency_cm-1": 130, "symmetry": "A2g", "relative_intensity": null, "raman_active": false, "kinetic_energy": "Ca 60%, O 39%"}, {"frequency_cm-1": 133, "symmetry": "B1g", "relative_intensity": null, "raman_active": false, "kinetic_energy": "O 54%, S 25%, Ca 17%", "motion": "shifts SO₄ groups"}, {"frequency_cm-1": 138, "symmetry": "E2g", "relative_intensity": null, "raman_active": true, "kinetic_energy": "O 84%"}, {"frequency_cm-1": 151, "symmetry": "A1g", "relative_intensity": null, "raman_active": true, "kinetic_energy": "O 65%, S 28%", "motion": "shifts SO₄ groups"}, {"frequency_cm-1": 153, "symmetry": "E1u (⊥ c)", "relative_intensity": 7, "raman_active": false, "kinetic_energy": "O 56%, Ca 23%, S 15%"}, {"frequency_cm-1": 158, "symmetry": "A2g", "relative_intensity": null, "raman_active": false, "kinetic_energy": "O 92%", "motion": "shifts H₂O groups"}, {"frequency_cm-1": 161, "symmetry": "E2u", "relative_intensity": null, "raman_active": false, "kinetic_energy": "O 70%, Mn 26%"}, {"frequency_cm-1": 161, "symmetry": "B1u", "relative_intensity": null, "raman_active": false, "kinetic_energy": "O 91%", "motion": "shifts H₂O groups"}, {"frequency_cm-1": 168, "symmetry": "E1u (⊥ c)", "relative_intensity": 0, "raman_active": false, "kinetic_energy": "Ca 61%, O 28%"}, {"frequency_cm-1": 169, "symmetry": "A2u (∥ c)", "relative_intensity": 0, "raman_active": false, "kinetic_energy": "O 63%, Mn 18%"}, {"frequency_cm-1": 172, "symmetry": "E2g", "relative_intensity": null, "raman_active": true, "kinetic_energy": "O 80%", "motion": "shifts H₂O groups"}, {"frequency_cm-1": 174, "symmetry": "B2u", "relative_intensity": null, "raman_active": false, "kinetic_energy": "O 45%, Ca 25%, S 24%", "motion": "shifts SO₄ groups"}, {"frequency_cm-1": 176, "symmetry": "E1u (⊥ c)", "relative_intensity": 2, "raman_active": false, "kinetic_energy": "O 79%", "motion": "shifts H₂O groups"}, {"frequency_cm-1": 201, "symmetry": "B2u", "relative_intensity": null, "raman_active": false, "kinetic_energy": "O 47%, Mn 39%"}, {"frequency_cm-1": 206, "symmetry": "E1u (⊥ c)", "relative_intensity": 10, "raman_active": false, "kinetic_energy": "Ca 68%, O 20%"}, {"frequency_cm-1": 208, "symmetry": "B2g", "relative_intensity": null, "raman_active": false, "kinetic_energy": "O 96%", "motion": "shifts OH groups"}, {"frequency_cm-1": 211, "symmetry": "E2g", "relative_intensity": null, "raman_active": true, "kinetic_energy": "Ca 71%, O 27%"}, {"frequency_cm-1": 218, "symmetry": "E2u", "relative_intensity": null, "raman_active": false, "kinetic_energy": "O 73%, Ca 17%", "motion": "shifts H₂O groups"}, {"frequency_cm-1": 222, "symmetry": "B1g", "relative_intensity": null, "raman_active": false, "kinetic_energy": "O 86%", "motion": "shifts H₂O groups"}, {"frequency_cm-1": 223, "symmetry": "E1g", "relative_intensity": null, "raman_active": true, "kinetic_energy": "O 51%, Ca 43%"}, {"frequency_cm-1": 227, "symmetry": "A2g", "relative_intensity": null, "raman_active": false, "kinetic_energy": "O 78%, Ca 20%", "motion": "shifts OH groups"}, {"frequency_cm-1": 245, "symmetry": "E1g", "relative_intensity": null, "raman_active": true, "kinetic_energy": "O 85%", "motion": "shifts H₂O groups"}, {"frequency_cm-1": 249, "symmetry": "E2u", "relative_intensity": null, "raman_active": false, "kinetic_energy": "Ca 53%, O 43%"}, {"frequency_cm-1": 254, "symmetry": "B2u", "relative_intensity": null, "raman_active": false, "kinetic_energy": "O 86%", "motion": "shifts H₂O groups"}, {"frequency_cm-1": 255, "symmetry": "E1g", "relative_intensity": null, "raman_active": true, "kinetic_energy": "O 70%, Ca 25%", "motion": "shifts OH groups"}, {"frequency_cm-1": 259, "symmetry": "A2u (∥ c)", "relative_intensity": 0, "raman_active": false, "kinetic_energy": "O 65%", "motion": "shifts H₂O groups"}, {"frequency_cm-1": 259, "symmetry": "A1g", "relative_intensity": null, "raman_active": true, "kinetic_energy": "Ca 65%, O 31%"}, {"frequency_cm-1": 264, "symmetry": "A1u", "relative_intensity": null, "raman_active": false, "kinetic_energy": "O 95%", "motion": "shifts OH groups"}, {"frequency_cm-1": 268, "symmetry": "A2u (∥ c)", "relative_intensity": 15, "raman_active": false, "kinetic_energy": "Ca 56%, O 32%"}, {"frequency_cm-1": 269, "symmetry": "B2u", "relative_intensity": null, "raman_active": false, "kinetic_energy": "Ca 66%, O 26%"}, {"frequency_cm-1": 271, "symmetry": "E2g", "relative_intensity": null, "raman_active": true, "kinetic_energy": "O 87%"}, {"frequency_cm-1": 275, "symmetry": "B1u", "relative_intensity": null, "raman_active": false, "kinetic_energy": "O 87%", "motion": "shifts OH groups"}, {"frequency_cm-1": 280, "symmetry": "A1g", "relative_intensity": null, "raman_active": true, "kinetic_energy": "O 60%, Ca 28%"}, {"frequency_cm-1": 284, "symmetry": "E1u (⊥ c)", "relative_intensity": 0, "raman_active": false, "kinetic_energy": "O 77%", "motion": "shifts H₂O groups"}, {"frequency_cm-1": 287, "symmetry": "B1g", "relative_intensity": null, "raman_active": false, "kinetic_energy": "Ca 56%, O 33%"}, {"frequency_cm-1": 289, "symmetry": "E2g", "relative_intensity": null, "raman_active": true, "kinetic_energy": "O 74%, Ca 21%", "motion": "shifts OH groups"}, {"frequency_cm-1": 293, "symmetry": "E2u", "relative_intensity": null, "raman_active": false, "kinetic_energy": "O 88%", "motion": "shifts OH groups"}, {"frequency_cm-1": 337, "symmetry": "E1u (⊥ c)", "relative_intensity": 4, "raman_active": false, "kinetic_energy": "O 87%", "motion": "shifts OH groups"}, {"frequency_cm-1": 344, "symmetry": "E1g", "relative_intensity": null, "raman_active": true, "kinetic_energy": "O 91%", "motion": "shifts OH groups"}, {"frequency_cm-1": 355, "symmetry": "E2u", "relative_intensity": null, "raman_active": false, "kinetic_energy": "O 82%", "motion": "shifts OH groups"}, {"frequency_cm-1": 363, "symmetry": "E2u", "relative_intensity": null, "raman_active": false, "kinetic_energy": "H 83%, O 15%", "motion": "turns H₂O groups"}, {"frequency_cm-1": 365, "symmetry": "E1g", "relative_intensity": null, "raman_active": true, "kinetic_energy": "H 88%", "motion": "turns H₂O groups"}, {"frequency_cm-1": 367, "symmetry": "E2g", "relative_intensity": null, "raman_active": true, "kinetic_energy": "O 92%", "motion": "shifts OH groups"}, {"frequency_cm-1": 367, "symmetry": "E1u (⊥ c)", "relative_intensity": 5, "raman_active": false, "kinetic_energy": "O 85%", "motion": "shifts OH groups"}, {"frequency_cm-1": 374, "symmetry": "A2u (∥ c)", "relative_intensity": 0, "raman_active": false, "kinetic_energy": "O 53%, Mn 29%, H 17%", "motion": "shifts OH groups"}, {"frequency_cm-1": 380, "symmetry": "B1g", "relative_intensity": null, "raman_active": false, "kinetic_energy": "O 48%, H 42%"}, {"frequency_cm-1": 403, "symmetry": "A1g", "relative_intensity": null, "raman_active": true, "kinetic_energy": "O 88%", "motion": "shifts OH groups"}, {"frequency_cm-1": 411, "symmetry": "B2u", "relative_intensity": null, "raman_active": false, "kinetic_energy": "O 71%, Mn 19%", "motion": "shifts OH groups"}, {"frequency_cm-1": 431, "symmetry": "B1g", "relative_intensity": null, "raman_active": false, "kinetic_energy": "H 53%, O 28%, Ca 18%"}, {"frequency_cm-1": 438, "symmetry": "A2u (∥ c)", "relative_intensity": 7, "raman_active": false, "kinetic_energy": "H 74%, O 16%", "motion": "turns H₂O groups"}, {"frequency_cm-1": 453, "symmetry": "E2g", "relative_intensity": null, "raman_active": true, "kinetic_energy": "O 99%", "motion": "bends SO₄ groups"}, {"frequency_cm-1": 455, "symmetry": "E1g", "relative_intensity": null, "raman_active": true, "kinetic_energy": "O 95%", "motion": "bends SO₄ groups"}, {"frequency_cm-1": 457, "symmetry": "E1u (⊥ c)", "relative_intensity": 0, "raman_active": false, "kinetic_energy": "O 99%", "motion": "bends SO₄ groups"}, {"frequency_cm-1": 457, "symmetry": "E2u", "relative_intensity": null, "raman_active": false, "kinetic_energy": "O 92%", "motion": "bends SO₄ groups"}, {"frequency_cm-1": 472, "symmetry": "E1g", "relative_intensity": null, "raman_active": true, "kinetic_energy": "O 97%", "motion": "shifts OH groups"}, {"frequency_cm-1": 491, "symmetry": "E2g", "relative_intensity": null, "raman_active": true, "kinetic_energy": "O 96%", "motion": "shifts OH groups"}, {"frequency_cm-1": 536, "symmetry": "E2u", "relative_intensity": null, "raman_active": false, "kinetic_energy": "O 57%, Mn 37%", "motion": "stretches Mn–O"}, {"frequency_cm-1": 549, "symmetry": "A2u (∥ c)", "relative_intensity": 5, "raman_active": false, "kinetic_energy": "O 64%, Mn 29%", "motion": "shifts OH groups"}, {"frequency_cm-1": 557, "symmetry": "B1g", "relative_intensity": null, "raman_active": false, "kinetic_energy": "O 96%", "motion": "shifts OH groups"}, {"frequency_cm-1": 563, "symmetry": "A1g", "relative_intensity": null, "raman_active": true, "kinetic_energy": "O 97%", "motion": "shifts OH groups"}, {"frequency_cm-1": 563, "symmetry": "E1u (⊥ c)", "relative_intensity": 20, "raman_active": false, "kinetic_energy": "O 59%, Mn 35%", "motion": "shifts OH groups"}, {"frequency_cm-1": 572, "symmetry": "B2g", "relative_intensity": null, "raman_active": false, "kinetic_energy": "H 96%", "motion": "turns OH groups"}, {"frequency_cm-1": 580, "symmetry": "B2u", "relative_intensity": null, "raman_active": false, "kinetic_energy": "O 62%, Mn 29%", "motion": "shifts OH groups"}, {"frequency_cm-1": 592, "symmetry": "A2g", "relative_intensity": null, "raman_active": false, "kinetic_energy": "H 96%", "motion": "turns OH groups"}, {"frequency_cm-1": 616, "symmetry": "E2u", "relative_intensity": null, "raman_active": false, "kinetic_energy": "O 64%, S 23%", "motion": "bends SO₄ groups"}, {"frequency_cm-1": 616, "symmetry": "A2u (∥ c)", "relative_intensity": 4, "raman_active": false, "kinetic_energy": "O 78%, S 21%", "motion": "bends SO₄ groups"}, {"frequency_cm-1": 618, "symmetry": "E1u (⊥ c)", "relative_intensity": 2, "raman_active": false, "kinetic_energy": "O 74%, S 24%", "motion": "bends SO₄ groups"}, {"frequency_cm-1": 621, "symmetry": "B1g", "relative_intensity": null, "raman_active": false, "kinetic_energy": "O 80%, S 19%", "motion": "bends SO₄ groups"}, {"frequency_cm-1": 621, "symmetry": "E2g", "relative_intensity": null, "raman_active": true, "kinetic_energy": "O 71%, S 24%", "motion": "bends SO₄ groups"}, {"frequency_cm-1": 622, "symmetry": "E1g", "relative_intensity": null, "raman_active": true, "kinetic_energy": "O 66%, S 24%", "motion": "bends SO₄ groups"}, {"frequency_cm-1": 623, "symmetry": "A1g", "relative_intensity": null, "raman_active": true, "kinetic_energy": "O 79%, S 21%", "motion": "bends SO₄ groups"}, {"frequency_cm-1": 631, "symmetry": "B2u", "relative_intensity": null, "raman_active": false, "kinetic_energy": "O 81%, S 16%", "motion": "bends SO₄ groups"}, {"frequency_cm-1": 647, "symmetry": "A1u", "relative_intensity": null, "raman_active": false, "kinetic_energy": "H 98%", "motion": "turns H₂O groups"}, {"frequency_cm-1": 647, "symmetry": "E2u", "relative_intensity": null, "raman_active": false, "kinetic_energy": "H 88%", "motion": "turns OH groups"}, {"frequency_cm-1": 668, "symmetry": "E1u (⊥ c)", "relative_intensity": 31, "raman_active": false, "kinetic_energy": "H 95%", "motion": "turns OH groups"}, {"frequency_cm-1": 704, "symmetry": "E1g", "relative_intensity": null, "raman_active": true, "kinetic_energy": "H 93%", "motion": "turns H₂O groups"}, {"frequency_cm-1": 714, "symmetry": "B2g", "relative_intensity": null, "raman_active": false, "kinetic_energy": "H 99%", "motion": "turns H₂O groups"}, {"frequency_cm-1": 719, "symmetry": "B1u", "relative_intensity": null, "raman_active": false, "kinetic_energy": "H 94%", "motion": "turns OH groups"}, {"frequency_cm-1": 746, "symmetry": "E2u", "relative_intensity": null, "raman_active": false, "kinetic_energy": "H 91%", "motion": "turns H₂O groups"}, {"frequency_cm-1": 759, "symmetry": "E2g", "relative_intensity": null, "raman_active": true, "kinetic_energy": "H 92%", "motion": "turns OH groups"}, {"frequency_cm-1": 760, "symmetry": "E1g", "relative_intensity": null, "raman_active": true, "kinetic_energy": "H 93%", "motion": "turns OH groups"}, {"frequency_cm-1": 784, "symmetry": "A1u", "relative_intensity": null, "raman_active": false, "kinetic_energy": "H 96%", "motion": "turns OH groups"}, {"frequency_cm-1": 824, "symmetry": "A2g", "relative_intensity": null, "raman_active": false, "kinetic_energy": "H 93%", "motion": "turns H₂O groups"}, {"frequency_cm-1": 841, "symmetry": "B1u", "relative_intensity": null, "raman_active": false, "kinetic_energy": "H 93%", "motion": "turns H₂O groups"}, {"frequency_cm-1": 848, "symmetry": "E2g", "relative_intensity": null, "raman_active": true, "kinetic_energy": "H 93%", "motion": "turns H₂O groups"}, {"frequency_cm-1": 867, "symmetry": "E1u (⊥ c)", "relative_intensity": 7, "raman_active": false, "kinetic_energy": "H 89%", "motion": "turns H₂O groups"}, {"frequency_cm-1": 997, "symmetry": "A2u (∥ c)", "relative_intensity": 0, "raman_active": false, "kinetic_energy": "H 77%, O 17%", "motion": "turns OH groups"}, {"frequency_cm-1": 999, "symmetry": "B2u", "relative_intensity": null, "raman_active": false, "kinetic_energy": "H 72%, O 21%", "motion": "turns OH groups"}, {"frequency_cm-1": 1013, "symmetry": "E1g", "relative_intensity": null, "raman_active": true, "kinetic_energy": "H 91%", "motion": "turns OH groups"}, {"frequency_cm-1": 1014, "symmetry": "A2u (∥ c)", "relative_intensity": 0, "raman_active": false, "kinetic_energy": "O 97%", "motion": "stretches S–O symmetrically"}, {"frequency_cm-1": 1015, "symmetry": "B1g", "relative_intensity": null, "raman_active": false, "kinetic_energy": "O 95%", "motion": "stretches S–O symmetrically"}, {"frequency_cm-1": 1015, "symmetry": "A1g", "relative_intensity": null, "raman_active": true, "kinetic_energy": "O 96%", "motion": "stretches S–O symmetrically"}, {"frequency_cm-1": 1016, "symmetry": "B2u", "relative_intensity": null, "raman_active": false, "kinetic_energy": "O 97%", "motion": "stretches S–O symmetrically"}, {"frequency_cm-1": 1028, "symmetry": "B1g", "relative_intensity": null, "raman_active": false, "kinetic_energy": "H 70%, O 23%", "motion": "turns OH groups"}, {"frequency_cm-1": 1028, "symmetry": "A1g", "relative_intensity": null, "raman_active": true, "kinetic_energy": "H 64%, O 25%", "motion": "turns OH groups"}, {"frequency_cm-1": 1032, "symmetry": "E2g", "relative_intensity": null, "raman_active": true, "kinetic_energy": "H 91%", "motion": "turns OH groups"}, {"frequency_cm-1": 1047, "symmetry": "E2u", "relative_intensity": null, "raman_active": false, "kinetic_energy": "H 86%", "motion": "turns OH groups"}, {"frequency_cm-1": 1057, "symmetry": "E1u (⊥ c)", "relative_intensity": 8, "raman_active": false, "kinetic_energy": "H 85%", "motion": "turns OH groups"}, {"frequency_cm-1": 1120, "symmetry": "A2u (∥ c)", "relative_intensity": 43, "raman_active": false, "kinetic_energy": "O 49%, S 38%", "motion": "stretches S–O antisymmetrically"}, {"frequency_cm-1": 1134, "symmetry": "B1g", "relative_intensity": null, "raman_active": false, "kinetic_energy": "O 45%, S 35%, H 20%", "motion": "stretches S–O antisymmetrically"}, {"frequency_cm-1": 1141, "symmetry": "A1g", "relative_intensity": null, "raman_active": true, "kinetic_energy": "O 41%, S 32%, H 27%", "motion": "stretches S–O antisymmetrically"}, {"frequency_cm-1": 1145, "symmetry": "E1g", "relative_intensity": null, "raman_active": true, "kinetic_energy": "O 54%, S 41%", "motion": "stretches S–O antisymmetrically"}, {"frequency_cm-1": 1150, "symmetry": "E2u", "relative_intensity": null, "raman_active": false, "kinetic_energy": "O 53%, S 39%", "motion": "stretches S–O antisymmetrically"}, {"frequency_cm-1": 1154, "symmetry": "E2g", "relative_intensity": null, "raman_active": true, "kinetic_energy": "O 55%, S 41%", "motion": "stretches S–O antisymmetrically"}, {"frequency_cm-1": 1164, "symmetry": "E1u (⊥ c)", "relative_intensity": 79, "raman_active": false, "kinetic_energy": "O 53%, S 39%", "motion": "stretches S–O antisymmetrically"}, {"frequency_cm-1": 1182, "symmetry": "B2u", "relative_intensity": null, "raman_active": false, "kinetic_energy": "O 46%, S 37%, H 16%", "motion": "stretches S–O antisymmetrically"}, {"frequency_cm-1": 1651, "symmetry": "E1u (⊥ c)", "relative_intensity": 19, "raman_active": false, "kinetic_energy": "H 92%", "motion": "bends H₂O groups"}, {"frequency_cm-1": 1658, "symmetry": "E2g", "relative_intensity": null, "raman_active": true, "kinetic_energy": "H 92%", "motion": "bends H₂O groups"}, {"frequency_cm-1": 1698, "symmetry": "A1g", "relative_intensity": null, "raman_active": true, "kinetic_energy": "H 91%", "motion": "bends H₂O groups"}, {"frequency_cm-1": 1699, "symmetry": "B2u", "relative_intensity": null, "raman_active": false, "kinetic_energy": "H 91%", "motion": "bends H₂O groups"}, {"frequency_cm-1": 3513, "symmetry": "E1u (⊥ c)", "relative_intensity": 100, "raman_active": false, "kinetic_energy": "H 94%", "motion": "stretches O–H"}, {"frequency_cm-1": 3513, "symmetry": "E2u", "relative_intensity": null, "raman_active": false, "kinetic_energy": "H 94%", "motion": "stretches O–H"}, {"frequency_cm-1": 3516, "symmetry": "E1g", "relative_intensity": null, "raman_active": true, "kinetic_energy": "H 94%", "motion": "stretches O–H"}, {"frequency_cm-1": 3518, "symmetry": "E2g", "relative_intensity": null, "raman_active": true, "kinetic_energy": "H 94%", "motion": "stretches O–H"}, {"frequency_cm-1": 3519, "symmetry": "E2u", "relative_intensity": null, "raman_active": false, "kinetic_energy": "H 93%", "motion": "stretches O–H antisymmetrically"}, {"frequency_cm-1": 3519, "symmetry": "E1g", "relative_intensity": null, "raman_active": true, "kinetic_energy": "H 93%", "motion": "stretches O–H antisymmetrically"}, {"frequency_cm-1": 3522, "symmetry": "B2u", "relative_intensity": null, "raman_active": false, "kinetic_energy": "H 95%", "motion": "stretches O–H"}, {"frequency_cm-1": 3523, "symmetry": "A2u (∥ c)", "relative_intensity": 0, "raman_active": false, "kinetic_energy": "H 94%", "motion": "stretches O–H"}, {"frequency_cm-1": 3531, "symmetry": "E2g", "relative_intensity": null, "raman_active": true, "kinetic_energy": "H 96%", "motion": "stretches O–H symmetrically"}, {"frequency_cm-1": 3531, "symmetry": "E1u (⊥ c)", "relative_intensity": 75, "raman_active": false, "kinetic_energy": "H 96%", "motion": "stretches O–H symmetrically"}, {"frequency_cm-1": 3537, "symmetry": "B1g", "relative_intensity": null, "raman_active": false, "kinetic_energy": "H 94%", "motion": "stretches O–H"}, {"frequency_cm-1": 3541, "symmetry": "A1g", "relative_intensity": null, "raman_active": true, "kinetic_energy": "H 95%", "motion": "stretches O–H"}, {"frequency_cm-1": 3570, "symmetry": "A1g", "relative_intensity": null, "raman_active": true, "kinetic_energy": "H 95%", "motion": "stretches O–H symmetrically"}, {"frequency_cm-1": 3581, "symmetry": "A2u (∥ c)", "relative_intensity": 68, "raman_active": false, "kinetic_energy": "H 93%", "motion": "stretches O–H antisymmetrically"}, {"frequency_cm-1": 3589, "symmetry": "B2u", "relative_intensity": null, "raman_active": false, "kinetic_energy": "H 96%", "motion": "stretches O–H symmetrically"}, {"frequency_cm-1": 3590, "symmetry": "B1g", "relative_intensity": null, "raman_active": false, "kinetic_energy": "H 93%", "motion": "stretches O–H antisymmetrically"}]}, "structure": {"cell": {"a": 8.484, "c": 10.794}, "sites": [["Ca", "6h", 0.1514, 0.3028, 0.25], ["Mn", "2a", 0, 0, 0], ["H", "12k", 0.156, 0.312, 0.5584], ["H", "12k", 0.4495, 0.899, 0.6808], ["S", "4f", "1/3", "2/3", 0.025], ["O", "4f", "1/3", "2/3", 0.6125], ["O", "6h", 0.5076, 0.0152, 0.25], ["O", "12k", 0.1017, 0.2034, 0.6105], ["O", "12k", 0.2381, 0.4762, 0.0683]], "relaxed_in": "r²SCAN+U (U = 1.7 eV on Mn)", "starting_structure": "a measured one from the Crystallography Open Database"}, "ground_state": {"method": "r²SCAN+U", "program": "dft", "energy_above_hull_meV_per_atom": 0, "magnetic_order": "antiferromagnetic", "kind_of_order_is_decided_in_this_method": false}, "notes_on_the_results": {"notes": ["The Born charges, as means over directions and each element's atoms, are 2.44 for Ca, 3.09 for Mn, 0.56 for H, 3.80 for S and −1.45 for O. A line's dipole needn't follow from the mean Born charges, since their principal values run from 1.79 to 2.91 for Ca, from 0.16 to 1.11 for H and from −2.73 to −0.93 for O.", "The remaining notes are on the crystal's structure and ground state.", "The magnetic order is undecided, since the lowest states are too close to rank with confidence.", "The gap depends on the order: in r²SCAN+U and on the same k-points, another state, with a net moment of 3.0 μB per formula unit, has a gap that is 0.18 eV narrower."]}, "run_times": {"this_property": ["r²SCAN+U finite-difference Γ-point phonons with their ground state (70 atoms, 3×3×3 k-mesh, spin-polarised): 31 min on 16 vCPUs (Intel Xeon).", "r²SCAN+U single point with Berry-phase polarisation, 28 runs (70 atoms, 3×3×3 k-mesh, spin-polarised): 9 to 74 s each on 16 vCPUs, summing to 20 min.", "HSE06 single point (70 atoms, 2×2×2 k-mesh, spin-polarised): 27 s on 16 vCPUs (AMD EPYC).", "HSE06 DFPT permittivity and Born charges with their ground state (70 atoms, 2×2×2 k-mesh, further k-points of its own for the field's response, spin-polarised): 8.4 min on 32 vCPUs (Intel Xeon).", "Together these used 18 vCPU-hours."]}}